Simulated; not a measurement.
{"formula": "BaErCuS3", "space_group": "Cmcm", "property": "Bader charges", "method": {"name": "r²SCAN, with Bader's analysis of the density", "program": "our DFT code", "known_error": "In our tests on ten compounds of lanthanides with 4f in the core, our DFT code's charge on the lanthanide was 0.03 to 0.08 e higher than VASP's, and no other element's differed by more."}, "notes": ["A Bader charge is not an oxidation state: in a salt it's usually smaller, and in an alloy it also counts how the atoms share the space.", "Our own script averages the atoms' charges, and gives any maximum of the density on a bond between two like atoms of a non-metal or metalloid to those atoms.", "The remaining notes are on the crystal's structure and ground state.", "Er is calculated as trivalent, with its 4f electrons held in the core, so their moment and levels are left out. Its PAW file is pslibrary's, regenerated with an added f projector that was set by agreement with VASP.", "r²SCAN puts Cu's and Ag's filled d levels too high, so such a compound's gap is typically 0.6 to 1.1 eV too narrow, and can close."], "caution": "The crystal's structure or ground state is in some doubt; see the notes after the results.", "values": {"mean_charges_e": {"Ba": 1.49, "Er": 1.95, "Cu": 0.41, "S": -1.28}, "mean_basin_volumes_Å3": {"Ba": 25.8, "Er": 14.4, "Cu": 13.2, "S": 27.7}}, "structure": {"cell": {"a": 3.984, "b": 13.522, "c": 10.139}, "sites": [["Ba", "4c", 0, 0.256, 0.25], ["Er", "4a", 0, 0, 0], ["Cu", "4c", 0, 0.5322, 0.25], ["S", "4c", 0, 0.9351, 0.25], ["S", "8f", 0, 0.3696, 0.562]], "relaxed_in": "r²SCAN", "starting_structure": "a calculated one from the Materials Project"}, "ground_state": {"method": "r²SCAN", "program": "our DFT code", "energy_above_hull_meV_per_atom": 0, "magnetic_order_without_4f_moments": "none"}, "notes_on_the_results": {"notes": ["The remaining notes are on the crystal's structure and ground state.", "Learned potentials relaxed some other structures of this formula and put them higher, and DFT didn't calculate them, so one may still be lower."]}, "run_times": {"this_property": ["Our DFT code, r²SCAN single point with Bader charges (12 atoms, 144 k-points): 24 s on 4 vCPUs (AMD EPYC)."]}}